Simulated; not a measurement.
{"formula": "Sr3Rh2O7", "space_group": "I4/mmm", "property": "relaxed structure and formation energy", "method": {"name": "r²SCAN", "program": "dft", "known_error": "On oxides and halides in our tests, it missed measured formation enthalpies by 0.07 eV per atom and volumes by 1% on average. Its competing phases and elements may have used any of our builds. Put on one zero, their energies agreed within 0.13 meV per atom in nine of ten, but about one magnetic run in fifty ended in another state."}, "notes": ["A learned potential took the relaxation's first steps, and DFT finished it. No distortion of lower symmetry was looked for, except any that an order of spins or orbitals brings, so the crystal may be unstable against one.", "The hull is built from a list of measured and predicted phases of these elements, in the same method. Most of those were relaxed by a learned potential and then loosely by DFT, which in a few left the potential's cell as it was.", "In our tests the cohesive energies of 22 transition metals missed by 0.4 eV per atom on average, and a compound carries its elements' errors in proportion.", "The states at the Fermi level are averaged over about 0.1 eV.", "A label such as Sr1 counts that element's sites, in the structure's order.", "The formation energy is relative to fcc Sr (ferromagnetic in r²SCAN, unlike the real metal; the moments lower that metal by about 8 meV per Sr atom), fcc Rh and O₂ molecules.", "Without a U, r²SCAN can turn an insulating oxide or halide with moments into a metal.", "The calculation leaves out spin–orbit coupling, which is strong on Rh, and can change or remove the moments, and with them the order and any gap.", "r²SCAN can give a metal moments that are too large, or that the real one lacks, and can choose the wrong order."], "caution": "Some of these results are doubtful; see the notes after them.", "structure": {"cell": {"a": 3.902, "c": 20.579}, "sites": [["Sr", "2a", 0, 0, 0], ["Sr", "4e", 0, 0, 0.1846], ["Rh", "4e", 0, 0, 0.4007], ["O", "2b", 0, 0, 0.5], ["O", "4e", 0, 0, 0.3032], ["O", "8g", 0, 0.5, 0.0974]], "relaxed_in": "r²SCAN", "before_relaxation": {"source": "a calculated one from the Alexandria database", "space_group": "I4/mmm", "cell": {"a": 3.992, "c": 20.585}, "sites": [["Sr", "2a", 0, 0, 0], ["Sr", "4e", 0, 0, 0.1836], ["Rh", "4e", 0, 0, 0.4007], ["O", "2b", 0, 0, 0.5], ["O", "4e", 0, 0, 0.3026], ["O", "8g", 0, 0.5, 0.0973]]}}, "values": {"formation_energy_eV_per_atom": -2.028, "energy_above_hull_meV_per_atom": 36, "cohesive_energy_eV_per_atom": 5.04, "band_gap_eV": 0.0, "states_at_fermi_level_per_eV_per_atom": 0.39, "unenhanced_sommerfeld_coefficient_mJ_per_K2_per_mol_of_atoms": 0.93, "density_g_per_cm3": 6.16, "volume_Å3_per_atom": 13.05, "magnetic_order": "ferromagnetic", "kind_of_order_is_decided_in_this_method": false, "net_moment_μB_per_formula_unit": 2.19, "dimensions_of_bonding": 3, "is_polar": false, "nearest_neighbours_Å": {"Rh–O": 1.95, "Sr–O": 2.44}, "neighbours": {"Sr1": "12 O (4 at 2.76 and 8 at 2.80 Å) [SrO₁₂ cuboctahedron]", "Sr2": "9 O (1 at 2.44, 4 at 2.65 and 4 at 2.77 Å)", "Rh": "6 O (4 at 1.95, 1 at 2.01 and 1 at 2.04 Å) [RhO₆ octahedron]", "O1": "2 Rh at 2.04 Å (180° apart) and 4 Sr at 2.76 Å", "O2": "1 Rh at 2.01 Å and 5 Sr (1 at 2.44 and 4 at 2.77 Å)", "O3": "2 Rh at 1.95 Å (178° apart) and 4 Sr (2 at 2.65 and 2 at 2.80 Å)"}, "shortest_distances_of_other_pairs_Å": {"Sr–Rh": 3.27, "Sr–Sr": 3.8, "Rh–Rh": 3.9}, "lowest_mixture_of_other_formulas": [{"formula": "Sr2RhO4", "space_group": "I4_1/acd", "share_of_atoms": 0.583, "formation_energy_eV_per_atom": -2.217, "structure_is_from": "the Materials Project"}, {"formula": "SrRhO3", "space_group": "Cmcm", "share_of_atoms": 0.417, "formation_energy_eV_per_atom": -1.853, "structure_is_by_analogy": true}], "energy_above_that_mixture_meV_per_atom": 36}, "notes_on_the_results": {"notes": ["Through its 12 O, Sr1 shares faces with 6 Sr and 8 Rh, and corners with 12 Sr. Through its 9 O, Sr2 shares faces with 5 Sr and 4 Rh, edges with 4 Sr, and corners with 8 Sr and 1 Rh. Through its 6 O, Rh shares faces with 8 Sr, and corners with 1 Sr and 5 Rh (Rh–O–Rh 178 to 180°).", "Another structure of this formula, one from the Materials Project in space group Ccce, lies 27 meV per atom below the crystal. That structure has a formation energy of −2.055 eV per atom and 13.1 Å³ per atom, and is listed with 24 atoms in its primitive cell. On its own mesh of k-points, that structure's gap is zero in r²SCAN (a full calculation may find another magnetic order, and a gap that differs by about 1 eV).", "The magnetic order is undecided, since the lowest states are too close to rank with confidence."]}, "run_times": {"relaxation_and_ground_state": ["The learned potential PET-MAD, first guess at the structure, which DFT may not use (12 atoms): 13 s on 4 vCPUs (AMD EPYC).", "r²SCAN single point, 10 runs (12 atoms): from 8 s (243 k-points, light settings) to 29 s (128 k-points, spin-polarised, light settings) on 4 vCPUs (AMD EPYC), summing to 2.8 min.", "r²SCAN single point, 11 runs (spin-polarised): from 9 s (12 atoms, 576 k-points, light settings) to 53 s (48 atoms, 144 k-points, light settings) on 16 vCPUs (AMD EPYC), summing to 2.9 min.", "r²SCAN relaxation (12 atoms, 256 k-points, spin-polarised, 6 steps): 14 s on 16 vCPUs (AMD EPYC).", "r²SCAN single point with band energies (12 atoms, 784 k-points, bands at 157 k-points, spin-polarised): 21 s on 16 vCPUs (AMD EPYC).", "Together these used 67 vCPU-minutes."]}}